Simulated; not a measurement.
{"formula": "Na2SrThSe4", "space_group": "P2/m", "property": "band gap", "method": {"name": "HSE06, without phonons or spin–orbit coupling, but for the values that name the coupling", "program": "dft", "known_error": "In our tests on 150 semiconductors to which it gave 1 to 4 eV, HSE06 missed the measured gap by 0.3 eV on average, and was up to about 1 eV too narrow in ionic ones."}, "notes": ["HSE06's band edges were sought on its k-mesh, at points where the ground state's bands lie at or near their edges, and where its own levels pointed to a narrower gap. So a place that symmetry doesn't fix is usually taken from those bands, and is only rough.", "The change that spin–orbit coupling makes to the gap is from HSE06 made self-consistent with it.", "In our tests on 16 gaps under 4 eV, HSE06 with the coupling was 0.2 eV narrower than measured on average, and it can be 1 eV narrower in an ionic crystal.", "Coordinates of k are in the reciprocal axes of the conventional cell."], "structure": {"cell": {"a": 7.274, "b": 4.33, "c": 7.502, "beta": 109.66}, "sites": [["Na", "1a", 0, 0, 0], ["Na", "1f", 0, 0.5, 0.5], ["Sr", "1e", 0.5, 0.5, 0], ["Th", "1g", 0.5, 0, 0.5], ["Se", "2m", 0.2584, 0, 0.7354], ["Se", "2n", 0.26, 0.5, 0.2672]], "relaxed_in": "r²SCAN+rVV10", "starting_structure": "a calculated one from the Alexandria database"}, "values": {"band_gap_eV": 2.7, "gap_type": "indirect, but nearly direct", "valence_top_at": "near k = (0, 0.12, 0)", "conduction_bottom_at": "Γ", "least_direct_gap_eV": 2.72, "least_direct_gap_at": "Γ", "band_gap_with_spin_orbit_eV": 2.61, "gap_type_with_spin_orbit": "direct, or nearly so", "least_direct_gap_with_spin_orbit_eV": 2.61}, "ground_state": {"method": "r²SCAN+rVV10", "program": "dft", "energy_above_hull_meV_per_atom": 24, "band_gap_eV": 2.33, "band_gap_with_spin_orbit_eV": 2.25, "magnetic_order": "none"}, "notes_on_the_results": {"notes": ["At their nearest, the two edges' k-points lie 0.18 Å⁻¹ apart."]}, "run_times": {"this_property": ["HSE06 single point with band energies, 2 runs (8 atoms): 10 s (48 k-points, bands at 8 k-points) and 10 s (16 k-points, bands at 1 k-point) on 16 vCPUs.", "HSE06+SOC single point with band energies (8 atoms, 16 k-points, bands at 1 k-point): 77 s on 16 vCPUs (Intel Xeon).", "Together these used 26 vCPU-minutes."]}}